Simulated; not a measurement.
{"formula": "V2Ni3Pd2", "space_group": "C2/m", "property": "orbital make-up of the electronic states", "method": {"name": "r²SCAN, with Löwdin's projections of the states", "program": "our DFT code", "known_error": "In our tests on 61 crystals, our DFT code and VASP agreed within 0.05 eV on a centre and 1 point on a share nine times in ten, but another choice of orbitals often changes a share by 10 to 60% of itself, and typically moves a centre by 0.1 eV, or by 0.3 for an early metal's d and 0.7 for a metal's p."}, "notes": ["Our DFT code projects the states on free atoms' orbitals, made orthogonal by Löwdin's method, and our own script averages over energy, so counts and shares are approximate.", "A shell's centre is the mean energy of the middle 80% of its filled states, over all its element's atoms, and its marks are the means around their 10% and 90% points. Its count includes its share of the bonds, so a formally empty shell has one too.", "Energies are from the Fermi level, and states are counted down to −12 eV, or −17 for V 3d. A shell may have gaps between its marks, so its centre is a mean and needn't be a level. Weight in a distant band can pull a mark far out, and the centre too.", "Densities of states are of both spins, and are converged to about 5%, except beside narrow peaks and in dips. Those at the Fermi level are averaged over about 0.1 eV, so beside a steep edge they take in its tail.", "The rest of the states lies in shells that aren't named, such as most elements' outer s, or in no orbital, as between the atoms. Most metals' empty p shells aren't projected on, so their neighbours' counts and shares take in part of that weight.", "The remaining notes are on the crystal's structure and ground state.", "r²SCAN can give a metal moments that are too large, or that the real one lacks, and can choose the wrong order."], "values": {"filled_shells": {"V 3d": {"electrons_per_atom": 3.9, "centre_eV": -2.22, "lower_mark_eV": -4.8, "upper_mark_eV": -0.4}, "Ni 3d": {"electrons_per_atom": 8.8, "centre_eV": -1.95, "lower_mark_eV": -3.9, "upper_mark_eV": -0.7}, "Pd 4d": {"electrons_per_atom": 9.2, "centre_eV": -3.91, "lower_mark_eV": -5.4, "upper_mark_eV": -1.5}}, "states_at_the_fermi_level_per_eV_per_atom": 0.68, "mean_states_per_eV_per_atom_in_ranges_from_the_fermi_level": {"−1.5 to 0 eV": 1.45, "−0.3 to 0 eV": 0.72, "0 to 0.3 eV": 0.73, "0 to 1.5 eV": 1.06}, "shares_at_the_fermi_level_percent": {"V 3d": 40, "Ni 3d": 37, "Pd 4d": 9, "the rest": 14}, "states_at_the_fermi_level_per_eV_per_atom_of_its_element": {"V 3d": 0.94, "Ni 3d": 0.58, "Pd 4d": 0.22}}, "structure": {"cell": {"a": 8.317, "b": 3.61, "c": 5.826, "beta": 97.07}, "sites": [["V", "4i", 0.4283, 0, 0.293], ["Ni", "2a", 0, 0, 0], ["Ni", "4i", 0.1338, 0, 0.429], ["Pd", "4i", 0.289, 0, 0.847]], "relaxed_in": "r²SCAN", "starting_structure": "a calculated one from the Alexandria database"}, "ground_state": {"method": "r²SCAN", "program": "our DFT code", "energy_above_hull_meV_per_atom": 71, "magnetic_order": "antiferromagnetic"}, "notes_on_the_results": {"notes": ["Within 1.5 eV of the Fermi level the density of states, per eV and atom and averaged over about 0.1 eV, is highest (2.09) at −1.20 eV. Within 1.5 eV of the Fermi level it is lowest (0.67) at −0.05 eV."]}, "run_times": {"this_property": ["Our DFT code, r²SCAN single point with density of states (14 atoms, 378 k-points, 2,304-point k-mesh for the density of states, spin-polarised): 6.8 min on 16 vCPUs (AMD EPYC)."]}}